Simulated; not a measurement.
{"formula": "Ba6Te2Se3S", "space_group": "C2/m", "property": "spin–orbit splittings at the band edges", "method": {"name": "r²SCAN with spin–orbit coupling", "program": "dft", "known_error": "In our tests on 11 semiconductors with no atom heavier than tellurium, r²SCAN's split-off energies were typically 5% under the measured ones (in Carrier and Wei, arXiv:cond-mat/0403409), while its gaps are usually too narrow, and its spin splittings have had only one test against measurement (Sakano et al., arXiv:1205.3005)."}, "notes": ["The bands, and so the gap, were made self-consistent with spin–orbit coupling, with no atom moved.", "The crystal has an inversion, which with time reversal keeps every level twofold, so no band's spins are split.", "Coordinates of k are in the reciprocal axes of the conventional cell.", "The remaining notes are on the crystal's structure and ground state.", "The gap in r²SCAN+rVV10 is typically 20 to 30% too narrow, by our tests.", "With spin–orbit coupling a gap in r²SCAN+rVV10 is usually too narrow, so it needn't be nearer the real one than the gap without."], "caution": "Some of these results are doubtful; see the notes after them.", "structure": {"cell": {"a": 20.69, "b": 4.741, "c": 9.51, "beta": 103.29}, "sites": [["Ba", "4i", 0.1621, 0, 0.0928], ["Ba", "4i", 0.1635, 0, 0.5714], ["Ba", "4i", 0.4968, 0, 0.7406], ["Te", "4i", 0.3336, 0, 0.1673], ["Se", "2a", 0, 0, 0], ["Se", "4i", 0.3327, 0, 0.6639], ["S", "2c", 0, 0, 0.5]], "relaxed_in": "r²SCAN+rVV10", "starting_structure": "a calculated one from the Alexandria database"}, "values": {"r²SCAN_gap_without_the_coupling_eV": 2.06, "r²SCAN_gap_with_the_coupling_eV": 1.88, "valence_top_at": "Γ", "conduction_bottom_at": "zone-boundary point k = (1, 0, 0)", "valence_spin_splitting_meV": 0, "valence_spin_splitting_coefficient_α_eV_Å": 0, "conduction_spin_splitting_meV": 0, "conduction_spin_splitting_coefficient_α_eV_Å": 0}, "ground_state": {"method": "r²SCAN+rVV10", "program": "dft", "energy_above_hull_meV_per_atom": 27, "magnetic_order": "none"}, "notes_on_the_results": {"notes": ["Without the coupling, the valence edge at Γ has three levels within 106 meV. With it, the second pair of levels there lies 102 meV lower than the first, and the third 252 meV lower. The closest fit to one threefold level has a split-off energy of 185 meV. That doesn't count as a value, since without the coupling another level lies only 138 meV beyond them, and may be among those pairs.", "Without the coupling, the conduction edge isn't a threefold level that lies clear of the other bands, so it gets no split-off energy."]}, "run_times": {"this_property": ["r²SCAN single point, 2 runs (12 atoms): 11 s (24 k-points) and 32 s (96 k-points) on 4 vCPUs (AMD EPYC).", "r²SCAN single point with band energies, 2 runs (12 atoms, 24 k-points): 7 s (bands at 45 k-points) and 14 s (bands at 74 k-points) on 16 vCPUs (AMD EPYC).", "r²SCAN single point with band energies (12 atoms, 24 k-points, bands at 11 k-points): 19 s on 4 vCPUs (AMD EPYC).", "r²SCAN+SOC single point with band energies (12 atoms, 24 k-points, with a search for the band edges over many further k-points): 29 s on 16 vCPUs (AMD EPYC).", "Together these used 17 vCPU-minutes."]}}